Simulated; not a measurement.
{"reaction": "SiCl3(NMe2) → SiCl3 + NMe2", "what": "Loss of NMe2 from trichloro(dimethylamino)silane as a radical, in the gas", "ligands": {"NMe2": "dimethylamido"}, "about": "Each species is calculated as one uncharged molecule in vacuum, in its lowest form found, whatever its form in a real solid, liquid or vapour. Molecules are chosen to fill series, and some have never been made.", "series": ["Loss of NMe2 from MCl3(NMe2) as a radical, in the gas", "Loss of X from SiCl3X as a radical, in the gas", "Loss of NMe2 from Si(NMe2)Z3 as a radical, in the gas", "Loss of NMe2 from Si(NMe2)ₙCl₄₋ₙ as a radical, in the gas"], "method": {"program": "The DFT code, in Gaussian basis sets, with all electrons and scalar relativity (X2C).", "structures": "Shapes, conformers and spins were searched with the learned potential OrbMol-v2. The lowest few of each spin were then relaxed in PBE0-D3(BJ), which also gave the harmonic vibrations. That used x2c-TZVPPall on C and H, and the energies' basis on other atoms.", "energies": "Single points on those structures, each with a search for lower electronic states, in x2c-TZVPPall (quadruple zeta from K on) with added diffuse functions, and with no counterpoise correction. Open shells are unrestricted, and so is a singlet where that lowers it. Each species has the spin that is lowest in ωB97M-V, which is the main method. ωB97M(2) is a double hybrid.", "CCSD(T)": "On restricted Hartree–Fock orbitals, in x2c-TZVPPall, plus MP2's change on going to x2c-QZVPPall with added diffuse functions. Hf to Hg instead have cc-pwCVTZ-PP and cc-pwCVQZ-PP, with core potentials. The valence is correlated, with any shells just under it, and the rest is frozen. It isn't extrapolated to a complete basis.", "thermal_terms": "An ideal gas at 1 bar, of rigid rotors with PBE0-D3(BJ)'s unscaled harmonic vibrations. The entropy of modes under about 100 cm⁻¹ is damped by Grimme's formula. Only one conformer counts, so entropies and free energies of floppy molecules are rough. All the methods share these terms, and the spin–orbit shift.", "charges_and_bond_orders": "Intrinsic charges and spin populations come from the DFT code's own form of intrinsic atomic orbitals, and bond orders are Wiberg–Mayer indices in similar orbitals.", "spin_orbit_coupling": "Only degenerate radicals' first-order lowering is counted, from their PBE0 orbitals, or for a free atom from the DFT code's built-in PBE atom."}, "check_against_measurements": "This reaction counts as unchecked, as the check had too few cases like it. On 36 measured main-group bond enthalpies (nearly all to H, halogens or alkyls, and none of them to Ga or In), ωB97M-V is off by a mean of 10 kJ/mol (3.1%), and passes the marks that were set beforehand.", "check_of_the_search": "Of 139 random reactions that were searched again, with 2.5 times the effort and other random starts, 0 of 263 species and 2 of 32 saddles came out over 4 kJ/mol lower. The largest fall in a barrier was 41 kJ/mol (13%). The reaction enthalpies moved by a mean of 0.1 kJ/mol (0.04%). That leaves out 1 whose repeat hadn't ended.", "products_less_reactants": {"enthalpy_at_298_K_kJ_per_mol": {"ωB97M-V": 411.3, "PBE0-D3(BJ)": 384.5, "r²SCAN-D4": 367.9, "ωB97M(2)": 416.3, "CCSD(T)": 412.4}, "agreement": "The 5 values agree on its sign. They span 48 kJ/mol, or 12% of ωB97M-V's.", "its_parts_kJ_per_mol": {"ωB97M-V electronic energy": 425.9, "spin–orbit shift": 0.0, "PBE0-D3(BJ) zero-point energy": -17.1, "heating to 298 K": 2.4}, "PBE0-D3(BJ)_entropy_at_298_K_J_per_mol_K": 187, "ωB97M-V_Gibbs_energy_at_1_bar_kJ_per_mol": {"298 K": 356, "500 K": 317, "700 K": 279}, "D3(BJ)_dispersion's_part_of_PBE0's_value_kJ_per_mol": 15.7}, "the_broken_bond_in_PBE0-D3(BJ)": {"ligand": "NMe2", "distances_Å": {"Si–N": 1.685}, "bond_order": 0.88, "relaxed_force_constant_N_per_m": 467, "ligand's_intrinsic_charge_e": -0.3, "ligand's_Bader_charge_e": -0.73, "electronic_energy_to_part_the_unrelaxed_fragments_kJ_per_mol": 402, "their_relaxation_afterwards_kJ_per_mol": {"the rest": -2, "the ligand": -3}}, "ceilings_on_the_rate": {"method": "A rough ceiling, as no path was searched: the equilibrium constant, times the rate at which the two products would rejoin if every collision of hard spheres 5 Å across did so, and at most kT/h. A barrier to rejoining, a change of spin or the need to line up makes the real rate lower, perhaps by powers of ten. It's the forward rate alone, in the high-pressure limit, so a small molecule at a reactor's pressure can be far slower, and a surface far faster. The rates aren't checked against measurements, and an error of 10 kJ/mol changes one 8-fold at 300 °C. The methods share their entropies, whose error can be tenfold too, and isn't in the spread.", "200 °C": {"log10_of_the_rate_per_s": {"ωB97M-V": -25.7, "PBE0-D3(BJ)": -22.8, "r²SCAN-D4": -21.0, "ωB97M(2)": -26.3, "CCSD(T)": -25.9}, "spread_across_methods_in_powers_of_ten": 5.3, "in_ωB97M-V": {"set_by": "the products' parting", "ΔH_kJ_per_mol": 410, "log10_of_the_prefactor_of_exp(−ΔH/RT)_per_s": 19.5}}, "300 °C": {"log10_of_the_rate_per_s": {"ωB97M-V": -17.8, "PBE0-D3(BJ)": -15.4, "r²SCAN-D4": -13.9, "ωB97M(2)": -18.3, "CCSD(T)": -18.0}, "spread_across_methods_in_powers_of_ten": 4.4, "in_ωB97M-V": {"set_by": "the products' parting", "ΔH_kJ_per_mol": 409, "log10_of_the_prefactor_of_exp(−ΔH/RT)_per_s": 19.4}}, "400 °C": {"log10_of_the_rate_per_s": {"ωB97M-V": -12.3, "PBE0-D3(BJ)": -10.2, "r²SCAN-D4": -8.9, "ωB97M(2)": -12.7, "CCSD(T)": -12.4}, "spread_across_methods_in_powers_of_ten": 3.8, "in_ωB97M-V": {"set_by": "the products' parting", "ΔH_kJ_per_mol": 408, "log10_of_the_prefactor_of_exp(−ΔH/RT)_per_s": 19.4}}}, "species": [{"species": "SiCl3(NMe2)", "name": "trichloro(dimethylamino)silane", "formula": "C2H6Cl3NSi", "spin": "singlet", "starts_relaxed": {"by the learned potential": 16, "by DFT, until clearly higher": 1}, "in_PBE0-D3(BJ)": {"bonds_to_the_centre": [{"ligand": "Cl", "count": 2, "distances_Å": {"Si–Cl": 2.035}, "bond_order": 0.89, "relaxed_force_constant_N_per_m": 285, "ligand's_intrinsic_charge_e": -0.3}, {"ligand": "Cl", "count": 1, "distances_Å": {"Si–Cl": 2.049}, "bond_order": 0.85, "relaxed_force_constant_N_per_m": 271, "ligand's_intrinsic_charge_e": -0.33}, {"ligand": "NMe2", "count": 1, "distances_Å": {"Si–N": 1.685}, "bond_order": 0.88, "relaxed_force_constant_N_per_m": 467, "ligand's_intrinsic_charge_e": -0.3}], "angles_degrees": {"Cl–Si–Cl": [107, 109], "Cl–Si–N": [110, 114]}, "centre's_charge_e": {"intrinsic": 1.23, "Bader": 3.01}, "dipole_moment_D": 2.54, "highest_filled_level_eV": -7.22, "orbital_gap_eV": 6.89, "zero_point_energy_kJ_per_mol": 233.0, "entropy_at_298_K_J_per_mol_K": 413, "strongest_harmonic_infrared_bands_[cm⁻¹,km/mol]": [[584, 186], [620, 175], [1033, 157], [1219, 78], [3011, 127]], "atoms_Å": "Si 0.000 0.000 0.000; Cl 1.272 0.299 1.560; Cl -1.824 -0.553 0.712; Cl -0.247 1.817 -0.915; C 2.015 -1.265 -1.351; N 0.608 -1.201 -1.014; C -0.238 -1.892 -1.965; H 2.220 -0.800 -2.323; H 2.336 -2.310 -1.400; H 2.619 -0.764 -0.596; H -1.282 -1.851 -1.658; H -0.155 -1.460 -2.970; H 0.055 -2.945 -2.022"}}, {"species": "SiCl3", "name": "silicon trichloride", "formula": "Cl3Si", "spin": "doublet", "⟨S²⟩_in_ωB97M-V": 0.752, "starts_relaxed": {"by the learned potential": 16, "by DFT, until clearly higher": 3}, "in_PBE0-D3(BJ)": {"bonds_to_the_centre": [{"ligand": "Cl", "count": 3, "distances_Å": {"Si–Cl": 2.043}, "bond_order": 0.97, "relaxed_force_constant_N_per_m": 277, "ligand's_intrinsic_charge_e": -0.28}], "angles_degrees": {"Cl–Si–Cl": [109]}, "centre's_charge_e": {"intrinsic": 0.83, "Bader": 2.2}, "centre's_intrinsic_spin_population": 0.73, "dipole_moment_D": 0.56, "highest_filled_level_eV": -7.11, "orbital_gap_eV": 3.62, "zero_point_energy_kJ_per_mol": 13.2, "entropy_at_298_K_J_per_mol_K": 320, "strongest_harmonic_infrared_bands_[cm⁻¹,km/mol]": [[162, 2], [237, 5], [470, 19], [586, 336]], "atoms_Å": "Si 0.000 0.000 0.000; Cl 1.492 -1.090 -0.872; Cl 0.584 1.951 0.158; Cl -0.384 -0.747 1.862"}}, {"species": "NMe2", "name": "dimethylaminyl radical", "formula": "C2H6N", "smiles": "C[N]C", "spin": "doublet", "⟨S²⟩_in_ωB97M-V": 0.754}], "run_times": ["search over shapes, conformers and spins, with the learned potential OrbMol-v2, 3 runs (4 to 13 atoms): 11 to 40 s each on 4 vCPUs (AMD EPYC).", "PBE0-D3(BJ) relaxations and vibrations, in the DFT code (13 atoms): 127 s on 8 vCPUs (AMD EPYC).", "single points in four functionals, with PBE0's charges and bond orders, in the DFT code (13 atoms): 75 s on 8 vCPUs (AMD EPYC).", "PBE0-D3(BJ) relaxations and vibrations, in the DFT code, 2 runs (4 to 9 atoms): 16 to 69 s each on 4 vCPUs (AMD EPYC).", "single points in four functionals, with PBE0's charges and bond orders, in the DFT code, 2 runs (4 to 9 atoms): 15 to 31 s each on 4 vCPUs (AMD EPYC).", "CCSD(T) in a triple-zeta basis, and MP2 in a quadruple-zeta one, in the DFT code (13 atoms): 102 s on 16 vCPUs (AMD EPYC).", "CCSD(T) in a triple-zeta basis, and MP2 in a quadruple-zeta one, in the DFT code, 2 runs (4 to 9 atoms): 19 to 28 s each on 8 vCPUs (AMD EPYC).", "PBE0-D3(BJ) single points of the two unrelaxed fragments, in the DFT code (4 atoms): 9 s on 4 vCPUs (AMD EPYC)."]}